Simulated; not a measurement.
{"formula": "Mg2Ge3O8", "space_group": "C2/m", "property": "point defect", "of": {"defect": "Mg on Ge's site", "site": ["Ge", "2a", 0, 0, 0]}, "method": {"name": "HSE06 supercell at one k-point, with the atoms held where r²SCAN left them after a search in PBEsol, and corrected for its size", "program": "VASP 6.6.1, with our DFT code for the band gap and the permittivities, and pydefect 0.10.1 for the correction", "known_error": "This sort of defect wasn't checked systematically, but donors' levels deeper than 0.1 eV were 0.3 eV from measured ones on average, and anion vacancies' 0.5 eV; it binds localised holes less deeply than our study in r²SCAN, by up to 2 eV in the widest gaps."}, "notes": ["Charges from 0 to −2 were calculated, in a supercell of 78 atoms whose images lie 9.8 Å apart. There, at one mean-value k-point, away from Γ, VASP relaxed eleven defect structures with PBEsol, and then, with r²SCAN, the best at each charge that the defect held. A relaxation stops, often at its first step in the second functional, once it is predicted to gain under 4 meV more in the first or 8 meV in the second, and that gain is counted. One that runs out of steps may have up to 50 meV left. The size correction (after Kumagai and Oba) uses a static permittivity of 7.5 to 10.8 by axis. Of two sites it is on the one that is lowest at a charge of −2, by 0.19 eV in PBEsol. Its other charges were started only there, and on another site its levels may differ.", "Only the nearest neighbours are listed, so longer bonds may be left out.", "The remaining notes are on the crystal's structure and ground state.", "The gap in r²SCAN is typically 20 to 30% too narrow, by our tests."], "caution": "Some of these results are doubtful; see the notes after them.", "values": {"host_band_gap_eV": 5.32, "stable_charges": [0, -1, -2], "further_charges_may_be_stable": true, "transition_levels": [{"charges": "0/-1", "above_valence_band_eV": null, "below_conduction_band_eV": null}, {"charges": "-1/-2", "above_valence_band_eV": 1.45, "below_conduction_band_eV": 3.87}]}, "structure": {"cell": {"a": 9.912, "b": 5.691, "c": 4.882, "beta": 102.67}, "sites": [["Mg", "4i", 0.2874, 0, 0.8953], ["Ge", "2a", 0, 0, 0], ["Ge", "4h", 0, 0.2603, 0.5], ["O", "4i", 0.0999, 0, 0.3728], ["O", "4i", 0.3946, 0, 0.5992], ["O", "8j", 0.1135, 0.2262, 0.8697]], "relaxed_in": "r²SCAN", "starting_structure": "a calculated one from the Alexandria database"}, "ground_state": {"method": "r²SCAN", "program": "our DFT code", "energy_above_hull_meV_per_atom": 37, "magnetic_order": "none"}, "notes_on_the_results": {"notes": ["VASP then ran HSE06 on two of the defect's structures and on the perfect cell, with the atoms held. Those are the states that were stable in r²SCAN or might become so, and the hybrid hasn't tested any other charge. The valence-band top is the perfect cell's highest level, moved by r²SCAN's step from its k-point to the true top, and the gap of 5.3 eV is HSE06's by our DFT code.", "As the Fermi level rises through the gap, the defect's charge goes from 0 to −1, then −2. (0/−1) isn't settled: at a charge of 0, a further hole may well be held like the one before it, but this method can't show by how much. (−1/−2) lies 1.45 eV above the valence-band top and 3.87 eV below the conduction-band bottom. It isn't known whether the defect can turn positive.", "Counting from the valence-band top, the study from r²SCAN's energies, in the same gap, has (0/−1) not settled; (−1/−2) at 2.08 eV. That study's energy at a charge of −1 isn't plain r²SCAN's, whose self-interaction tends to spread a carrier. The trapped hole's energy is taken from its orbital, as calculated in the same structure without that carrier.", "At a charge of −2, it has 6 O at 1.99 to 2.05 Å, where Ge had 6 O at 1.87 to 1.91 Å. At a charge of −1, with one unpaired electron and 60% of the atoms' spin on one O, it has 6 O at 1.96 to 2.31 Å, where Ge had 6 O at 1.87 to 1.91 Å.", "With self-interaction taken out, the study in r²SCAN traps a hole 2.08 eV from the valence-band top, at a charge of −1. Methods can differ by half an eV or more on such a carrier, even on one structure.", "HSE06 often makes so wide a gap too narrow, by a few tenths of an eV or, in the widest, by over 2 eV, so levels may lie further from one edge or both than is given, and one just inside the true gap may be missed."]}, "run_times": {"this_property": ["Our DFT code, r²SCAN single point (13 atoms, 64 k-points): 5 s on 4 vCPUs (AMD EPYC 9R45).", "Our DFT code, HSE06 single point with band energies (13 atoms, 48 k-points, bands at 1 k-point): 29 s on 16 vCPUs (AMD EPYC).", "Our DFT code, r²SCAN single point with band energies (13 atoms, 150 k-points, bands at 4 k-points): 8 s on 4 vCPUs (Intel Xeon Platinum 8488C).", "Our DFT code, r²SCAN DFPT Γ-point phonons, permittivity and Born charges with their ground state (13 atoms, 64 k-points, further k-points of its own for the field's response): 82 s on 4 vCPUs (Intel Xeon Platinum 8259CL).", "pydefect, finite-size charge corrections, 19 runs: 2 to 3 s each on 4 vCPUs (AMD EPYC), summing to 47 s.", "Its runs, timed or not, include those on the perfect crystal, and the semilocal search for the defect's structures."]}}